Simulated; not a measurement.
{"formula": "Y2Co2Sn", "space_group": "Cmmm", "property": "magnetocrystalline anisotropy and orbital moments", "method": {"name": "r²SCAN with spin–orbit coupling, in the projected form, by second variation, summed by tetrahedra", "program": "dft", "known_error": "On 20 ferromagnetic metals in our tests, given their measured structures and orders, it had the measured easy direction for 16 and the anisotropy constant within a factor of two for 10, but another order can reverse its sign. r²SCAN has no unique form for spins that can tilt. On 60 random magnets with small cells, in the DFT code but with smearing, older PAW data and coarser k-meshes, the spin–orbit part in its multicollinear form, which we trust less, differed from the projected form's by a median of 21%, and had the other sign for 6. In the projected form, second variation came within 10% of self-consistent runs for 56 of the 58 of those that had both."}, "notes": ["The anisotropy is for 0 K, and includes the dipolar energy. We haven't tested the orbital moments against measurements.", "The remaining notes are on the crystal's structure and ground state.", "r²SCAN puts the magnetic metals Cr, Fe and Co too low in energy beside many of their compounds, so one that has been made can seem unstable, most of all where that element is among its competing phases.", "r²SCAN can give a metal moments that are too large, or that the real one lacks, and can choose the wrong order."], "values": {"anisotropy_constant_MJ_per_m3": 0.66, "anisotropy_energy_meV_per_magnetic_atom": 0.21, "easy_axis": "a", "hard_axis": "b", "direction_is_clear_of_the_k_point_error": true, "orbital_moments_μB": {"spins along a": {"Co": 0.073, "Sn": -0.003}, "spins along c": {"Co": 0.07, "Sn": -0.003}}}, "structure": {"cell": {"a": 3.807, "b": 13.777, "c": 3.987}, "sites": [["Y", "4i", 0, 0.135, 0], ["Co", "4j", 0, 0.2928, 0.5], ["Sn", "2c", 0.5, 0, 0.5]], "relaxed_in": "r²SCAN", "starting_structure": "a calculated one from the Alexandria database"}, "ground_state": {"method": "r²SCAN", "program": "dft", "energy_above_hull_meV_per_atom": 87, "magnetic_order": "antiferromagnetic"}, "notes_on_the_results": {"notes": ["In the calculated order, spins are parallel out to 3.81 Å, and opposed in all of the Co–Co pairs at 3.99 Å and in all at 4.57 Å. The real crystal's pattern can be another.", "Spin–orbit coupling is added to the collinear state by second variation. In r²SCAN the spin moments within atomic spheres are Co ±1.63 μB.", "The easiest direction is a. Spins along c cost 0.215 meV per magnetic atom more, and along b, the hardest, 0.357. The barrier between the first two is K = 0.66 MJ/m³, to within about 0.07 from the k-points and how they are summed.", "In meV per magnetic atom, the energy along c less that along a is made of +0.179 from spin–orbit coupling in second variation with smearing, −0.002 from removing the smearing and +0.037 from the dipolar fields between the atoms (without a sample's shape). Half the change in each element's spin–orbit energy is Y +0.062, Co −0.010, Sn +0.118. That splits what two elements cause together equally between them, and would add up to the first part if second order were exact.", "Orbital moments are means over a site's atoms, projected on orthogonalised (Löwdin) atomic orbitals, in second variation, and positive where parallel to the atom's spin.", "The dipolar part is summed over the spin density of the run without spin–orbit coupling. It leaves out each atom's field on itself, taking an atom to be all the points that lie nearest to it. With touching spheres as the atoms, it would be +0.042 meV per magnetic atom, in place of +0.037.", "In its projected form, r²SCAN sees the spin density only along the direction that is being tested, so a tilt of the spins away from that direction has no exchange field.", "The finest k-mesh has 8,100 points. The directions' energies are summed on it by tetrahedra, which have no smearing but converge more slowly with the k-mesh. The density, the spin and orbital moments and the elements' shares have a Gaussian smearing of 0.1 eV. The PAW data and the cutoff, of 561 eV, are the defaults of the DFT code."]}, "run_times": {"this_property": ["r²SCAN single point (10 atoms, 300 k-points, spin-polarised): 64 s on 8 vCPUs (Intel Xeon).", "NumPy and SciPy, dipolar sum over the spin density: 11 s on 8 vCPUs (Intel Xeon).", "r²SCAN single point with force-theorem magnetic anisotropy, continued from the converged state, 2 runs (10 atoms, 300 k-points, spin-polarised): 10 min (2,400-point k-mesh for the non-self-consistent bands) and 21 min (8,100-point k-mesh for the non-self-consistent bands) on 8 vCPUs (Intel Xeon).", "Together these used 4.3 vCPU-hours."]}}